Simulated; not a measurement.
{"formula": "Ti3SiC2", "space_group": "P6_3/mmc", "property": "dilute substitutional solute", "of": {"solute": "Al"}, "method": {"name": "r²SCAN supercell, relaxed in a fixed cell and corrected for its strain", "program": "dft", "known_error": "In pure non-magnetic metals, plain r²SCAN missed 22 measured heats of solution by 0.13 eV on average and up to 0.5, 32 changes of volume by 0.6 Å³ and up to 3.8, with transition metals' the worst, and 18 bindings with a vacancy by 0.07 eV and up to 0.2, and all three heats at saturation were 0.3 to 0.7 eV too high; no compound was checked."}, "notes": ["One atom of Al took the place of one of Si or Ti or C in a supercell of 108 atoms that repeats every 9.2 Å, and the atoms were relaxed in the fixed cell. Each of four unlike sites was calculated.", "No site between the atoms was calculated. Each relaxation kept its starting symmetry, so a lower form with less would have been missed. Zero-point motion and the entropy of vibrations are left out.", "An element's sites are numbered in the order in which the structure lists them."], "values": {"replaces": "Si", "heat_of_solution_from_its_element_eV": -0.44, "chemical_potential_of_the_replaced_atom_for_that_heat_from_its_element_eV": -0.65, "heat_of_solution_at_saturation_eV": -0.07, "change_of_volume_Å3_per_solute_atom": 2.8}, "structure": {"cell": {"a": 3.067, "c": 17.68}, "sites": [["Ti", "2a", 0, 0, 0], ["Ti", "4f", "1/3", "2/3", 0.1349], ["Si", "2b", 0, 0, 0.25], ["C", "4f", "1/3", "2/3", 0.5725]], "relaxed_in": "r²SCAN", "starting_structure": "a measured one from the Crystallography Open Database"}, "ground_state": {"method": "r²SCAN", "program": "dft", "energy_above_hull_meV_per_atom": 0, "magnetic_order": "none"}, "notes_on_the_results": {"notes": ["Its heat of solution on Si is −0.44 eV, counted from fcc Al (space group Fm-3m), so dissolving it gives off heat. That is for the growth of the host that favours the solute most, with a chemical potential, counted from the element at 0 K, of −0.65 eV for Si, in equilibrium with solid Ti₆C₅ from Alexandria and solid Ti₅Si₃C from the Materials Project. It would be 0.77 eV on Ti2, 1.40 eV on Ti1 and 4.76 eV on C, in the growth that favours each. At saturation the heat on Si is −0.07 eV, with chemical potentials, counted from the elements at 0 K, of −0.20 eV for Al and −0.47 eV for Si, in equilibrium with solid Ti₃AlC₂ from the Materials Project. With little or no cost even then, it may dissolve far beyond the dilute limit, or form a compound that isn't listed.", "Relaxing moves the nearest atoms: 6 Ti by 0.04 Å outwards on average; 6 Si by 0.08 Å inwards on average. By the cell's stress and the host's bulk modulus, each atom of Al would swell the crystal by 2.8 Å³, or 23% of a mean atom's volume. No moment was put on the solute."]}, "run_times": {"this_property": ["Choice of a supercell: 1 s on 16 vCPUs (Intel Xeon).", "r²SCAN single point, 11 runs: from 6 s (12 atoms, 1,764 k-points) to 4.5 min (108 atoms, 196 k-points) on 16 vCPUs, summing to 23 min.", "r²SCAN relaxation in a fixed cell, 8 runs (108 atoms, 18 k-points): from 36 s (3 steps) to 2.0 min (7 steps) on 16 vCPUs (AMD EPYC), summing to 9.4 min.", "Together these used 8.6 vCPU-hours.", "Its runs, timed or not, include those on the perfect crystal, but not any shared ones behind its elements' energies and its competing phases."]}}